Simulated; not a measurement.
{"formula": "Pt2Ag5", "space_group": "C2/m", "property": "relaxed structure and formation energy", "method": {"name": "r²SCAN", "program": "our DFT code", "known_error": "On alloys and other crystals with few anions or none in our tests, it missed measured formation enthalpies by 0.05 eV per atom and volumes by 1.5% on average. Its competing phases and elements may have used any of our builds. Put on one zero, their energies agreed within 0.13 meV per atom in nine of ten, but about one magnetic run in fifty ended in another state."}, "notes": ["A learned potential took the relaxation's first steps, and DFT finished it. No distortion of lower symmetry was looked for, except any that an order of spins or orbitals brings, so the crystal may be unstable against one.", "The values with spin–orbit coupling rest on a further run, with no atom moved. All the others leave it out. In our tests on six compounds, our DFT code and VASP differed by 0.01 eV per atom on average in the coupling's effect on the formation energy.", "The hull is built from a list of measured and predicted phases of these elements, in the same method. Most of those were relaxed by a learned potential and then loosely by DFT, which in a few left the potential's cell as it was.", "In our tests the cohesive energies of 22 transition metals missed by 0.4 eV per atom on average, and a compound carries its elements' errors in proportion.", "The states at the Fermi level are averaged over about 0.1 eV.", "A label such as Ag1 counts that element's sites, in the structure's order.", "The formation energy is relative to fcc Pt and fcc Ag.", "Our list of phases has no other structure of this formula, so none was compared."], "values": {"formation_energy_eV_per_atom": -0.012, "energy_above_hull_meV_per_atom": 39, "cohesive_energy_eV_per_atom": 3.68, "band_gap_eV": 0.0, "states_at_fermi_level_per_eV_per_atom": 0.27, "unenhanced_sommerfeld_coefficient_mJ_per_K2_per_mol_of_atoms": 0.63, "density_g_per_cm3": 13.3, "volume_Å3_per_atom": 16.58, "magnetic_order": "none", "formation_energy_with_spin_orbit_eV_per_atom": 0.004, "band_gap_with_spin_orbit_eV": 0.0, "states_at_fermi_level_with_spin_orbit_per_eV_per_atom": 0.29, "dimensions_of_bonding": 3, "is_polar": false, "nearest_neighbours_Å": {"Pt–Pt": 2.78, "Pt–Ag": 2.81, "Ag–Ag": 2.83}, "neighbours": {"Pt": "2 Pt at 2.78 Å and 10 Ag at 2.81 to 2.90 Å [cuboctahedron]", "Ag1": "6 Pt (2 at 2.81 and 4 at 2.90 Å) and 6 Ag (4 at 2.83 and 2 at 2.86 Å) [cuboctahedron]", "Ag2": "9 Ag at 2.85 to 2.91 Å and 3 Pt at 2.87 Å [cuboctahedron]", "Ag3": "4 Pt (1 at 2.82, 1 at 2.87 and 2 at 2.89 Å) and 8 Ag at 2.83 to 2.90 Å [cuboctahedron]"}, "lowest_mixture_of_other_formulas": [{"formula": "PtAg2", "space_group": "P-3m1", "share_of_atoms": 0.771, "formation_energy_eV_per_atom": -0.057, "structure_is_from": "Alexandria"}, {"formula": "PtAg7", "space_group": "Fm-3m", "share_of_atoms": 0.229, "formation_energy_eV_per_atom": -0.026, "structure_is_from": "Alexandria"}], "energy_above_that_mixture_meV_per_atom": 39}, "structure": {"cell": {"a": 9.111, "b": 4.074, "c": 6.298, "beta": 96.91}, "sites": [["Pt", "4i", 0.2825, 0, 0.8633], ["Ag", "2a", 0, 0, 0], ["Ag", "4i", 0.1463, 0, 0.4285], ["Ag", "4i", 0.4311, 0, 0.2833]], "relaxed_in": "r²SCAN", "before_relaxation": {"source": "a calculated one from the Alexandria database", "space_group": "C2/m", "cell": {"a": 9.192, "b": 4.112, "c": 6.381, "beta": 96.97}, "sites": [["Pt", "4i", 0.2826, 0, 0.8638], ["Ag", "2a", 0, 0, 0], ["Ag", "4i", 0.1462, 0, 0.4287], ["Ag", "4i", 0.4308, 0, 0.2828]]}}, "notes_on_the_results": {"notes": ["The relaxed crystal is itself among the listed phases, one from Alexandria.", "No lower state came from starting with parallel spins."]}, "run_times": {"relaxation_and_ground_state": ["The learned potential PET-MAD, first guess at the structure, which DFT may not use (7 atoms): 11 s on 4 vCPUs (AMD EPYC).", "Our DFT code, r²SCAN single point, 5 runs (7 atoms): from 9 s (288 k-points, light settings) to 23 s (768 k-points) on 4 vCPUs (AMD EPYC), summing to 74 s.", "Our DFT code, r²SCAN relaxation, 2 runs (7 atoms): 13 s (768 k-points, 4 steps) and 14 s (360 k-points, 6 steps) on 16 vCPUs (AMD EPYC).", "Our DFT code, r²SCAN single point with band energies (7 atoms, 400 k-points, bands at 546 k-points): 13 s on 16 vCPUs (AMD EPYC).", "Our DFT code, r²SCAN single point with density of states (7 atoms, 192 k-points, 1,536-point k-mesh for the density of states): 14 s on 16 vCPUs (AMD EPYC).", "Our DFT code, r²SCAN+SOC single point with density of states (7 atoms, 192 k-points, 1,536-point k-mesh for the density of states): 39 s on 16 vCPUs (AMD EPYC).", "Together these used 30 vCPU-minutes."]}}